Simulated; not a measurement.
{"formula": "LaHSe", "space_group": "P6_3/mmc", "property": "refractive index and optical absorption", "method": {"name": "r²SCAN by independent particles, moved to HSE06's gap, without excitons, local fields, phonons or spin–orbit coupling", "program": "dft", "known_error": "In our tests on 54 crystals with direct gaps over 1.2 eV, it missed the refractive index measured below the gap by 3% on average, while Abbe numbers were about a quarter too high, and absorption near the edge was often only half the measured."}, "notes": ["r²SCAN misplaces the f levels of La, so the transitions from or to them are unreliable.", "The onsets share the error of HSE06's gap. In our tests on 150 semiconductors to which it gave 1 to 4 eV, HSE06 missed the measured gap by 0.3 eV on average, and was up to about 1 eV too narrow in ionic ones.", "The remaining notes are on the crystal's structure and ground state.", "The gap in r²SCAN is typically 20 to 30% too narrow, by our tests."], "caution": "The crystal's structure or ground state is in some doubt; see the notes after the results.", "structure": {"cell": {"a": 4.124, "c": 8.073}, "sites": [["La", "2c", "1/3", "2/3", 0.25], ["H", "2d", "1/3", "2/3", 0.75], ["Se", "2a", 0, 0, 0]], "relaxed_in": "r²SCAN", "starting_structure": "a calculated one, made by putting other elements into a structure from the Materials Project or the Crystallography Open Database and relaxing it with the learned potential PET-OMat"}, "values": {"refractive_index_at_long_wavelengths": 2.62, "electronic_permittivity": 6.89, "refractive_index_at_589_nm": 2.8, "refractive_index_at_589_nm_by_polarisation": {"across c": 2.81, "along c": 2.79}, "birefringence_at_long_wavelengths": 0.017, "birefringence_at_589_nm": 0.016, "abbe_number": 12, "onset_of_direct_absorption_at_1_per_μm_eV": 3.4, "onset_above_band_gap_eV": 0.48, "onset_of_direct_absorption_at_10_per_μm_eV": 3.73, "direct_absorption_at_589_nm_per_μm": 0, "efficiency_of_an_ideal_solar_cell_0.5_μm_thick_by_direct_absorption_percent": 1.7}, "ground_state": {"method": "r²SCAN", "program": "dft", "energy_above_hull_meV_per_atom": 0, "magnetic_order": "none"}, "notes_on_the_results": {"notes": ["Every transition is moved up by 0.39 eV, which makes the least direct gap 2.92 eV, as in HSE06. That is also its band gap.", "The transition across r²SCAN's least direct gap, at Γ, is forbidden or nearly so: its Kane energy 2|p|²/m is under 0.01 eV. The first transition at that point whose mean Kane energy is 1 eV or more lies 0.56 eV higher.", "Direct absorption that is under 1 per μm, but can still matter in a thick piece, begins at the least direct gap of 2.92 eV.", "Some polarisation reaches 1 per μm at 3.29 eV, and at 3.47 eV all of them do, a spread of 0.18 eV. By axis, it is first reached at 3.47 eV across c and 3.29 eV along c.", "Up to 10 eV, the mean ε₂, smoothed by 0.1 eV, has peaks of 12 at 4.5 eV, 11 at 5.2 eV, 15 at 6.0 eV and 2.9 at 8.9 eV.", "Sunlight (AM1.5G) offers 2.3 mA/cm² above the band gap of 2.92 eV, of which a film 500 nm thick on a mirror, with no reflection at its front, absorbs 0.7. With only the radiative loss of a perfect absorber with that gap, a film's efficiency would be 1.7%.", "The remaining notes are on the crystal's structure and ground state.", "Learned potentials relaxed some other structures of this formula and put them higher, and DFT didn't calculate them, so one may still be lower."]}, "run_times": {"this_property": ["HSE06 single point with band energies (6 atoms, 108 k-points, bands at 4 k-points): 24 s on 16 vCPUs (Intel Xeon).", "r²SCAN single point with independent-particle optics (6 atoms, 196 k-points, 76 bands, k·p interpolation between the k-points): 25 s on 4 vCPUs (Intel Xeon).", "r²SCAN single point with independent-particle optics (6 atoms, 196 k-points, 1 k-point for the optics, 36 empty bands): 6 s on 4 vCPUs (Intel Xeon).", "Together these used 8.5 vCPU-minutes."]}}